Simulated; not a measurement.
{"material": "amorphous SiO₂/largely crystalline HfO₂ with an oxide layer of 75% P and 25% Ga", "family": "dipole layers between amorphous silica and largely crystalline hafnia", "design": {"dopant": "P", "codopant": "Ga", "share": 25}, "added_cations_1e14_per_cm2": {"Ga": 1.81, "P": 5.44}, "method": "Learned potentials made this structure. NEP89 quenched the two films, and PET-MAD relaxed them, and then, with every mass set to 25 u, melted the middle of the stack at 5000 K, held it at 3200 K for 4.5 ps, cooled it to 1400 K in 9 ps and then to 100 K, and relaxed it. r²SCAN at 500 eV (PAW, Γ point, dipole correction) then relaxed it for up to 12 steps, towards 0.12 eV/Å. Atoms tagged 0 stayed where the potentials put them, and those tagged 2 moved as one body. The undoped stacks' and crystalline oxides' values were calculated beforehand in the DFT code, with the same PAW files. A threshold shift is the vacuum step of a blank, which is the same stack with a layer of HfO₂, less this stack's. In trials with P alone, no chain of bonds joined the silica to the hafnia in 3 of 16 cells. The shift of such a cell is that of two separate faces with the oxide between them, and not of a bonded gate stack.", "check_against_measurements": "This method missed its check: for six elements, differences between mean shifts were 0.32 V off, where 0.25 was allowed and predicting no change gives 0.44. That supports a large change's direction, and not its size. The other quantities are unchecked. No measured shift was compared for Ga. No measured shift was compared for P.", "limits": "There is no silicon channel, gate metal or fixed charge, and the layer was put at the interface by hand. The potentials have no explicit long-range electrostatics. PET-MAD's energies favour large dipoles more than r²SCAN's do, so it probably exaggerates differences between layers. The slab's free faces can set its gap. The melt's height is fixed by an assumed volume for each oxide, which the added thickness mostly repeats.", "note": "This is one small glass. Its step scatters from glass to glass by 0.6 to 1.2 V, depending on the layer, so only the mean of many is a prediction. A state's shares are as the DFT code divides it among the atoms, and another division would give other shares.", "zero_of_the_shifts": "The blank only adds HfO₂ to HfO₂, which should shift nothing, yet its vacuum step lies 0.26 ± 0.05 V from that of the stack with no layer, for an unknown cause. So the zero of these shifts is unsure by about that much, and those from the blank were mostly more negative than the measured ones.", "threshold_shift_of_all_cells_V": {"mean": -0.287, "standard_error": 0.1, "cells": 124, "mean_from_the_stack_with_no_layer": -0.021}, "r2SCAN": {"vacuum_step_hafnia_less_silica_eV": -1.915, "slab_gap_eV": 3.677, "highest_filled_state_shares": {"O": 0.94, "Si": 0.0, "Hf": 0.06, "Ga": 0.0, "P": 0.0}, "lowest_empty_state_shares": {"O": 0.41, "Si": 0.0, "Hf": 0.59, "Ga": 0.0, "P": 0.0}, "threshold_shift_V": 0.55, "largest_force_left_eV_per_angstrom": 0.083, "dopants": {"Ga": {"effective_coordination_number": 3.69, "oxygen_bond_angstrom": 1.822, "share_of_its_oxygens_on_Si": 0.0, "share_of_its_oxygens_on_Hf": 0.29}, "P": {"effective_coordination_number": 3.93, "oxygen_bond_angstrom": 1.536, "share_of_its_oxygens_on_Si": 0.13, "share_of_its_oxygens_on_Hf": 0.57}}, "Si_O_Si_bridges": 45, "oxygens_on_one_Si": 6, "O_O_bonds": 0}, "structure_from_the_learned_potentials": {"cell_angstrom": [10.5, 10.5, 30.0], "elements": "O O O O O Si Si O Si Si Si Si O O O O O O Si O O O Si O Si Si O Si Si O O O O O O Si O O O O Si O O O O Si Si Si O O O Si Si Si O O O O O O O Si O O O Si O O Si Si O O Hf O O O Hf Hf O O O O Hf O O Hf O O Hf O Hf O O O Hf O O O O O Hf Hf O O O O O O O Hf O O O O O O O Hf Hf Hf Hf O O O O O Hf O O Hf Hf O O Hf Hf O O Hf Hf O Hf Hf O O O Ga O O O O O O O O O O O P O Ga P O P O P P O P O O", "tags": "00011101110100101100001110110011101000110001010010101100001001111000111112211211212111211122221112222112222221121112112221112222221211211211122111111111111111111111111111", "positions_angstrom": [[0.65, 7.372, 8.677], [7.923, 1.244, 8.906], [8.606, 9.774, 5.893], [2.619, 3.028, 13.091], [3.192, 10.219, 10.831], [8.243, 6.538, 9.915], [7.054, 9.508, 6.336], [7.211, 6.237, 11.105], [8.045, 2.8, 9.29], [5.78, 5.642, 11.464], [3.577, 5.791, 7.268], [5.011, 8.145, 13.201], [9.646, 9.429, 8.201], [1.666, 3.479, 5.341], [9.009, 7.937, 10.18], [0.365, 2.667, 7.439], [0.67, 4.045, 11.67], [2.661, 6.216, 11.36], [6.63, 6.561, 7.071], [2.725, 1.775, 6.962], [2.504, 6.864, 6.669], [7.392, 6.573, 8.516], [1.903, 3.014, 11.64], [1.407, 1.503, 11.326], [6.086, 2.728, 11.739], [6.426, 0.661, 8.643], [5.632, 0.177, 9.946], [9.612, 4.205, 11.269], [10.016, 9.482, 6.632], [9.395, 3.806, 5.568], [9.282, 2.921, 10.311], [9.378, 5.406, 10.176], [9.217, 1.789, 14.675], [0.58, 0.2, 6.45], [7.107, 2.195, 12.842], [1.262, 1.297, 7.452], [8.175, 3.65, 7.881], [7.003, 2.709, 5.642], [6.687, 3.034, 10.218], [4.881, 5.486, 10.145], [0.353, 3.848, 6.292], [1.536, 0.612, 8.881], [5.041, 6.431, 7.36], [4.822, 1.68, 11.766], [3.737, 4.37, 6.522], [2.483, 6.763, 12.884], [5.783, 1.675, 5.951], [3.136, 2.977, 5.957], [8.809, 4.295, 12.657], [4.432, 2.27, 5.224], [5.216, 4.888, 17.001], [7.929, 3.869, 6.295], [3.292, 5.212, 10.223], [1.697, 0.185, 10.414], [6.676, 9.743, 7.908], [6.801, 7.912, 6.166], [5.627, 1.62, 7.586], [6.175, 0.134, 5.509], [5.146, 6.765, 12.386], [0.434, 5.36, 6.909], [0.163, 8.031, 6.216], [10.285, 8.561, 9.413], [0.662, 9.422, 10.498], [5.64, 4.223, 12.226], [3.378, 8.006, 13.46], [0.928, 6.899, 7.122], [2.892, 5.455, 8.699], [7.207, 5.324, 6.184], [4.707, 0.134, 11.259], [2.942, 4.008, 14.309], [2.945, 3.661, 10.573], [2.619, 5.533, 13.942], [6.624, 6.307, 19.155], [1.556, 0.183, 22.763], [10.3, 8.288, 24.773], [6.866, 2.556, 21.286], [4.95, 3.038, 20.64], [3.303, 1.599, 23.246], [6.28, 4.592, 20.002], [10.351, 1.176, 21.249], [6.804, 0.23, 24.718], [3.293, 9.211, 20.887], [10.301, 6.848, 23.25], [8.513, 5.956, 19.884], [7.659, 5.914, 17.281], [8.116, 4.215, 21.004], [5.052, 7.962, 22.959], [3.496, 4.392, 20.779], [5.234, 8.737, 20.7], [8.432, 1.267, 19.257], [5.052, 9.436, 24.348], [8.563, 5.434, 22.764], [3.302, 0.23, 24.719], [8.549, 7.96, 22.962], [8.072, 3.239, 14.229], [0.332, 0.154, 19.227], [3.181, 1.614, 16.643], [6.798, 8.288, 24.776], [5.052, 2.714, 22.956], [6.804, 5.479, 24.718], [5.053, 4.185, 24.347], [1.594, 4.145, 20.9], [7.762, 0.079, 16.961], [10.305, 5.479, 24.723], [3.303, 5.48, 24.721], [3.303, 8.29, 24.774], [8.564, 0.182, 22.764], [1.555, 5.432, 22.764], [10.305, 0.228, 24.721], [2.046, 0.283, 20.483], [1.594, 2.535, 19.706], [8.553, 2.711, 22.961], [3.448, 1.599, 21.195], [8.962, 4.869, 15.568], [8.986, 3.695, 17.867], [1.552, 7.961, 22.963], [10.126, 5.936, 17.568], [7.58, 6.823, 15.107], [3.301, 6.85, 23.248], [6.8, 6.85, 23.25], [1.553, 9.435, 24.349], [5.32, 7.795, 18.985], [9.891, 3.619, 20.522], [1.189, 8.046, 18.361], [5.057, 0.187, 22.763], [10.304, 3.038, 24.771], [8.553, 9.434, 24.348], [6.801, 3.04, 24.772], [1.555, 2.711, 22.959], [1.555, 4.184, 24.348], [10.32, 7.091, 19.36], [3.305, 3.039, 24.773], [10.054, 8.436, 20.883], [6.579, 0.768, 18.558], [6.802, 1.601, 23.248], [1.012, 5.843, 20.211], [5.06, 0.031, 17.228], [8.556, 4.184, 24.348], [9.196, 10.187, 20.492], [6.645, 10.077, 20.159], [10.255, 2.191, 19.004], [10.304, 1.598, 23.247], [5.054, 5.435, 22.762], [5.32, 2.163, 18.944], [6.61, 3.028, 15.78], [10.235, 0.38, 14.822], [1.436, 1.079, 14.977], [9.182, 7.22, 13.928], [1.98, 3.496, 15.556], [6.116, 7.989, 14.383], [6.446, 5.186, 14.749], [5.219, 9.519, 12.338], [6.527, 7.173, 21.129], [2.828, 9.637, 16.433], [0.692, 2.109, 17.137], [8.865, 8.919, 18.558], [3.044, 0.21, 18.701], [0.032, 7.944, 13.995], [0.787, 7.733, 15.308], [1.264, 8.739, 16.779], [8.729, 9.434, 17.119], [10.326, 9.44, 13.696], [8.996, 5.025, 17.123], [10.134, 9.916, 16.53], [5.652, 4.232, 15.748], [1.764, 2.062, 16.097], [8.301, 8.271, 16.25], [3.565, 0.168, 17.299], [4.435, 3.762, 14.852], [0.918, 7.312, 12.885]]}, "structure_after_r2SCAN": {"cell_angstrom": [10.5, 10.5, 30.0], "elements": "O O O O O Si Si O Si Si Si Si O O O O O O Si O O O Si O Si Si O Si Si O O O O O O Si O O O O Si O O O O Si Si Si O O O Si Si Si O O O O O O O Si O O O Si O O Si Si O O Hf O O O Hf Hf O O O O Hf O O Hf O O Hf O Hf O O O Hf O O O O O Hf Hf O O O O O O O Hf O O O O O O O Hf Hf Hf Hf O O O O O Hf O O Hf Hf O O Hf Hf O O Hf Hf O Hf Hf O O O Ga O O O O O O O O O O O P O Ga P O P O P P O P O O", "tags": "00011101110100101100001110110011101000110001010010101100001001111000111112211211212111211122221112222112222221121112112221112222221211211211122111111111111111111111111111", "positions_angstrom": [[0.65, 7.372, 8.677], [7.923, 1.244, 8.906], [8.606, 9.774, 5.893], [2.588, 3.149, 13.084], [3.161, 10.286, 10.821], [8.22, 6.58, 9.919], [7.054, 9.508, 6.336], [7.176, 6.336, 11.111], [8.022, 2.809, 9.285], [5.742, 5.762, 11.484], [3.577, 5.791, 7.268], [4.885, 8.289, 13.167], [9.646, 9.429, 8.201], [1.666, 3.479, 5.341], [9.011, 7.961, 10.186], [0.365, 2.667, 7.439], [0.596, 4.088, 11.705], [2.56, 6.342, 11.286], [6.63, 6.561, 7.071], [2.725, 1.775, 6.962], [2.504, 6.864, 6.669], [7.392, 6.573, 8.516], [1.848, 3.08, 11.646], [1.37, 1.562, 11.323], [6.03, 2.821, 11.694], [6.426, 0.661, 8.643], [5.62, 0.222, 9.947], [9.554, 4.247, 11.26], [10.016, 9.482, 6.632], [9.395, 3.806, 5.568], [9.234, 2.942, 10.334], [9.333, 5.428, 10.153], [9.074, 2.019, 14.632], [0.58, 0.2, 6.45], [7.021, 2.268, 12.816], [1.262, 1.297, 7.452], [8.175, 3.65, 7.881], [7.003, 2.709, 5.642], [6.651, 3.089, 10.18], [4.829, 5.578, 10.184], [0.353, 3.848, 6.292], [1.536, 0.612, 8.881], [5.041, 6.431, 7.36], [4.75, 1.797, 11.69], [3.737, 4.37, 6.522], [2.331, 6.928, 12.782], [5.783, 1.675, 5.951], [3.136, 2.977, 5.957], [8.708, 4.411, 12.613], [4.432, 2.27, 5.224], [5.104, 5.17, 16.973], [7.929, 3.869, 6.295], [3.245, 5.287, 10.232], [1.661, 0.231, 10.424], [6.676, 9.743, 7.908], [6.801, 7.912, 6.166], [5.627, 1.62, 7.586], [6.175, 0.134, 5.509], [5.106, 6.892, 12.397], [0.434, 5.36, 6.909], [0.163, 8.031, 6.216], [10.291, 8.57, 9.414], [0.648, 9.451, 10.5], [5.641, 4.322, 12.225], [3.245, 8.162, 13.331], [0.928, 6.899, 7.122], [2.892, 5.455, 8.699], [7.207, 5.324, 6.184], [4.662, 0.237, 11.233], [2.801, 4.212, 14.257], [2.879, 3.746, 10.589], [2.452, 5.715, 13.85], [6.423, 6.657, 19.019], [1.387, 0.57, 22.599], [10.131, 8.675, 24.609], [6.688, 2.912, 21.124], [4.777, 3.405, 20.469], [3.134, 1.987, 23.083], [6.095, 4.965, 19.891], [10.211, 1.519, 21.084], [6.635, 0.617, 24.554], [3.082, 9.558, 20.798], [10.132, 7.235, 23.086], [8.334, 6.302, 19.737], [7.508, 6.238, 17.15], [7.957, 4.578, 20.852], [4.882, 8.35, 22.796], [3.325, 4.77, 20.606], [5.01, 9.078, 20.518], [8.246, 1.603, 19.162], [4.883, 9.823, 24.184], [8.394, 5.821, 22.6], [3.133, 0.618, 24.556], [8.38, 8.347, 22.798], [7.896, 3.42, 14.172], [0.15, 0.477, 19.078], [2.966, 1.901, 16.546], [6.629, 8.676, 24.612], [4.883, 3.101, 22.792], [6.635, 5.866, 24.555], [4.883, 4.573, 24.183], [1.439, 4.484, 20.752], [7.656, 0.434, 16.836], [10.136, 5.866, 24.559], [3.133, 5.868, 24.557], [3.134, 8.677, 24.61], [8.394, 0.57, 22.6], [1.386, 5.82, 22.6], [10.135, 0.615, 24.557], [1.863, 0.633, 20.347], [1.417, 2.892, 19.533], [8.384, 3.098, 22.797], [3.261, 1.98, 21.037], [8.807, 5.112, 15.476], [8.792, 4.027, 17.802], [1.383, 8.348, 22.799], [9.965, 6.243, 17.435], [7.439, 7.066, 15.048], [3.132, 7.238, 23.085], [6.631, 7.237, 23.086], [1.384, 9.823, 24.185], [5.048, 8.078, 18.847], [9.726, 3.959, 20.413], [1.041, 8.345, 18.236], [4.888, 0.574, 22.599], [10.135, 3.426, 24.607], [8.384, 9.822, 24.185], [6.632, 3.427, 24.608], [1.386, 3.098, 22.795], [1.386, 4.572, 24.184], [10.147, 7.423, 19.221], [3.136, 3.426, 24.609], [9.9, 8.768, 20.757], [6.407, 1.162, 18.373], [6.632, 1.988, 23.084], [0.806, 6.178, 20.096], [4.889, 0.366, 17.092], [8.387, 4.572, 24.184], [9.044, 10.518, 20.338], [6.359, 10.431, 19.919], [10.074, 2.522, 18.883], [10.135, 1.985, 23.083], [4.884, 5.823, 22.598], [5.145, 2.554, 18.77], [6.445, 3.265, 15.765], [10.078, 0.592, 14.68], [1.26, 1.324, 14.859], [9.034, 7.458, 13.845], [1.764, 3.753, 15.456], [5.914, 8.179, 14.411], [6.296, 5.416, 14.699], [5.17, 9.655, 12.332], [6.371, 7.572, 20.959], [2.684, 9.912, 16.308], [0.464, 2.362, 17.002], [8.69, 9.228, 18.431], [2.879, 0.491, 18.581], [-0.105, 8.161, 13.869], [0.661, 7.973, 15.179], [1.128, 8.994, 16.639], [8.565, 9.746, 16.987], [10.204, 9.657, 13.549], [8.834, 5.329, 17.013], [9.987, 10.15, 16.388], [5.511, 4.493, 15.72], [1.55, 2.314, 15.978], [8.083, 8.606, 16.123], [3.391, 0.463, 17.172], [4.272, 4.026, 14.866], [0.771, 7.492, 12.769]]}, "run_times": ["melt and quench of 2 cells with the learned potential PET-MAD, 64 runs (170 atoms): 2,056 to 5,456 s each on 4 vCPUs (AMD EPYC, Intel Xeon).", "r²SCAN relaxation, 127 runs (170 atoms): 117 to 1,226 s each on 16 vCPUs (AMD EPYC, Intel Xeon).", "HSE06 single point, 4 runs (170 atoms): 515 to 1,251 s each on 16 vCPUs (AMD EPYC, Intel Xeon)."]}